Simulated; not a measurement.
{"formula": "TiCuAl", "space_group": "Cmcm", "property": "optical response and colour of a metal", "method": {"name": "r²SCAN", "program": "dft", "known_error": "In our tests on 21 metals, its reflectance near 633 nm missed the measured one by 4 percentage points in the median, but by 19 to 28 in copper, TiN and AuAl₂, and in an earlier test by 38 in VN."}, "notes": ["The spectrum is that of independent particles, without local fields or spin–orbit coupling. The free electrons' damping isn't calculated, but taken as 0.1 eV. The transitions between bands are smeared by 0.1 eV, and their lifetimes, which would smooth peaks and dips, are left out.", "A reflectance is a flat surface's at normal incidence, and the colour is that of its mirror reflection in daylight. They and ε are means over polarisations. The film is free-standing and has that mean ε, and the sunlight is AM1.5G. The sphere is far smaller than the wavelength, and a value for a range is a mean over photon energy.", "r²SCAN puts the filled d bands of Cu too high, so any transitions from them begin too low, in a true metal by some tenths of an eV. These are the figures of the magnetic order that is given, and can change much with that order. The plasma energy and colour can be far off if the moments are false.", "The lowest plasmon is taken as the first energy at which ε₁ rises through zero with an ε₂ under 2, or under 5 if that zero is sharp. The strongest peak of energy loss can lie far higher. Over 8 eV ε₁ often grazes zero, so the plasmon can be many eV wide, and another zero could have counted. Its energy hasn't been tested against measurement."], "caution": "The crystal's structure or ground state is in some doubt; see the notes after the results.", "values": {"unscreened_plasma_energy_of_free_electrons_eV": 3.83, "least_unscreened_plasma_energy_over_polarisations_eV": 3.03, "polarisation_of_plasmon_and_onset": "along c", "lowest_plasmon_eV": 16.06, "interband_onset_eV": null, "reflectance_percent": {"450 nm": 50, "550 nm": 50, "633 nm": 53, "650 nm": 54}, "permittivity_at_633_nm": {"ε1": 0.69, "ε2": 20}, "interband_ε2": {"0.5 eV": 42, "0.75 eV": 37, "1 eV": 27, "1.25 eV": 26, "1.5 eV": 24, "2 eV": 19, "3 eV": 14, "5 eV": 12}, "colour_CIELAB": {"L*": 76, "a*": 2, "b*": 1, "C*": 2}, "sunlight_absorbed_by_an_opaque_piece_percent": 45, "daylight_through_a_10_nm_film_percent": 25, "width_of_hyperbolic_range_eV": 0.0, "absorption_of_a_small_sphere_in_water_um2_per_um3": {"400 to 700 nm": 15, "700 to 1350 nm": 5.4}, "mean_interband_ε2_from_800_to_2500_nm": 30}, "structure": {"cell": {"a": 4.073, "b": 10.362, "c": 4.071}, "sites": [["Ti", "4c", 0, 0.0944, 0.25], ["Cu", "4c", 0, 0.7542, 0.25], ["Al", "4c", 0, 0.404, 0.25]], "relaxed_in": "r²SCAN", "starting_structure": "a calculated one from the Alexandria database"}, "ground_state": {"method": "r²SCAN", "program": "dft", "energy_above_hull_meV_per_atom": 48, "magnetic_order": "ferromagnetic", "kind_of_order_is_decided_in_this_method": false}, "notes_on_the_results": {"notes": ["The free electrons' plasma energy is 3.83 eV (3.8 along a, 3.0 along b and 4.5 along c). The plasmon is given for light polarised along c, where the crystal conducts best. That polarisation's ε₁ first rises through zero at 1.23 eV, but with an ε₂ of 18 that is too damped to count as a plasmon. The lowest zero that is sharp, or has little loss, is the plasmon at 16.06 eV.", "Up to 8 eV, the mean ε₂ of the transitions between bands has a local peak of 13 at 5.4 eV. For light polarised along c, the ε₂ of the transitions between bands is already over 1 at 0.3 eV, the lowest energy that is looked at, so no onset is given. A clear window, in which it stays under 1 just above the plasmon, is looked for only where the plasmon lies under 5 eV.", "At 633 nm, by axis, ε is −1.1 + 18i along a, −0.78 + 24i along b and 3.9 + 18i along c. Depending on the polarisation, it reflects 53% along a, 57% along b and 49% along c, a contrast of 8 points.", "The absorption of a small sphere of it in water has no strong, clear peak between 0.5 and 5 eV, but rises to 36 μm² per μm³ by 5 eV. The sphere's plasmon needs ε₁ near −3.5 and a small ε₂.", "From 1.52 eV to 2.23 eV, ε₁ is negative for one polarisation and positive for another, and that is the widest of several such stretches. But to count as hyperbolic it has to be larger in size than ε₂ in both, and no such range is 0.05 eV wide. Within that stretch it comes nearest at 2.08 eV, where ε is −0.25 + 17i along a, −1.4 + 21i along b and 4.5 + 18i along c.", "The remaining notes are on the crystal's structure and ground state.", "The crystal lies 48 meV per atom above another structure of this formula, one from our own calculations in space group Cmcm too but with its atoms arranged differently.", "The magnetic order is undecided, since the lowest states are too close to rank with confidence. DFT often gives a metal weak moments that the real one lacks, so this one's may not be real."]}, "run_times": {"this_property": ["r²SCAN single point with independent-particle optics (6 atoms, 1,080 k-points, 540-point k-mesh for the optics, 74 bands, k·p interpolation between the k-points, spin-polarised): 92 s on 4 vCPUs (AMD EPYC)."]}}